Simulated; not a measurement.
{"formula": "Cs2RuO2F4", "space_group": "C2/m", "property": "refractive index and optical absorption", "method": {"name": "r²SCAN by independent particles, moved to HSE06's gap, without excitons, local fields, phonons or spin–orbit coupling", "program": "dft"}, "notes": ["If this gap lies between the filled and the empty d levels of Ru, excitations within that shell can absorb light far below it.", "The onsets share the error of HSE06's gap. In our tests on 13 compounds of Ru, Rh or Os without moments, to which it gave under 2.3 eV, HSE06's gap was always wider than the measured one, by 0.35 eV on average.", "Coordinates of k are in the reciprocal axes of the conventional cell.", "The remaining notes are on the crystal's structure and ground state.", "The gap in r²SCAN is typically 20 to 30% too narrow, by our tests."], "caution": "Some of these results are doubtful; see the notes after them.", "values": {"refractive_index_at_long_wavelengths": 1.8, "electronic_permittivity": 3.25, "refractive_index_at_589_nm": 1.86, "refractive_index_at_589_nm_by_polarisation": {"at 39° from c": 1.63, "along b": 1.65, "at 40° from a": 2.23}, "birefringence_at_long_wavelengths": 0.525, "birefringence_at_589_nm": 0.608, "abbe_number": 19, "onset_of_direct_absorption_at_1_per_μm_eV": 3.23, "onset_above_band_gap_eV": 0.13, "onset_of_direct_absorption_at_10_per_μm_eV": 5.05, "direct_absorption_at_589_nm_per_μm": 0, "efficiency_of_an_ideal_solar_cell_0.5_μm_thick_by_direct_absorption_percent": 1.3}, "structure": {"cell": {"a": 10.627, "b": 6.347, "c": 4.978, "beta": 90.18}, "sites": [["Cs", "4i", 0.3381, 0, 0.7037], ["Ru", "2a", 0, 0, 0], ["O", "4i", 0.1251, 0, 0.2184], ["F", "8j", 0.0829, 0.2263, 0.7923]], "relaxed_in": "r²SCAN", "starting_structure": "a calculated one from the Alexandria database"}, "ground_state": {"method": "r²SCAN", "program": "dft", "energy_above_hull_meV_per_atom": 0, "magnetic_order": "none"}, "notes_on_the_results": {"notes": ["The shift to HSE06's gap, of 1.68 eV, is probably set by d or f levels. It would then be false for the other transitions, and this spectrum far from the real one.", "Every transition is moved up by 1.68 eV, which makes the least direct gap 3.11 eV, as in HSE06. That is also its band gap, to within 0.02 eV.", "The transition across r²SCAN's least direct gap, at the zone-boundary point k = (0.5, 0.5, −0.5), is forbidden or nearly so: its Kane energy 2|p|²/m is under 0.01 eV. The first transition at that point whose mean Kane energy is 1 eV or more lies 2.05 eV higher.", "Some polarisation reaches 1 per μm at 3.20 eV, but from 3.44 to 4.77 eV none does, and only at 4.97 eV do they all. The first polarisation lies nearly perpendicular to the ab plane and the last at 26° from a, 74° apart. In between, the strongest absorption falls back to 0.00 per μm, at 3.61 eV.", "Up to 10 eV, the mean ε₂, smoothed by 0.1 eV, has 6 peaks, of which the lowest in energy and the most prominent are 0.27 at 3.3 eV, 16 at 5.2 eV, 1.6 at 7.0 eV and 6.1 at 8.6 eV.", "Sunlight (AM1.5G) offers 1.4 mA/cm² above the band gap of 3.10 eV, of which a film 500 nm thick on a mirror, with no reflection at its front, absorbs 0.5. With only the radiative loss of a perfect absorber with that gap, a film's efficiency would be 1.3%. That is as uncertain as the absorption near the edge.", "The shift exceeds the gap that it corrects, so the strength of the absorption near the edge is uncertain.", "A weaker band lies below the main absorption, and the onset at 1 per μm may be either's."], "on_the_method": {"known_error": "In our test on pyrite, in which so large a shift was set by d levels, this method put the edge of absorption over 1 eV too high."}}, "run_times": {"this_property": ["HSE06 single point with band energies (9 atoms, 90 k-points, bands at 4 k-points): 25 s on 16 vCPUs (Intel Xeon).", "r²SCAN single point with independent-particle optics (9 atoms, 105 k-points, 76 bands, k·p interpolation between the k-points): 34 s on 4 vCPUs (Intel Xeon).", "r²SCAN single point with independent-particle optics (9 atoms, 105 k-points, 1 k-point for the optics, 18 empty bands): 14 s on 4 vCPUs (Intel Xeon).", "Together these used 9.9 vCPU-minutes."]}}